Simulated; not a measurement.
{"series": "Ions by the loss of NH2 from SiH₄₋ₙ(NH2)ₙ, in the gas", "what_changes": "the number of H ligands that NH2 replaces, n", "about": "These values are gathered from the members' own records, and the series may have further members that aren't given here. A pair of members is compared in the methods that have both. The methods disagree on it if two put it in opposite orders, each by more than any stated margin, and it's otherwise too close to tell if one is within that margin. Signs are counted likewise. A percentage is null where the mean size is within the margin. Agreement between methods doesn't show that they're right.", "quantities": [{"quantity": "the threshold at 0 K of dissociative attachment, with the electron on what is lost, in eV", "methods_and_checks": ["A threshold is the least energy that an electron has to bring for the parts at rest, with no barrier or resonance calculated, and a negative one means that the step gives out energy. Single points in PySCF, in a triple-zeta basis with diffuse functions (quadruple zeta for CCSD(T)), on ωB97X-D3(BJ) structures, with a shared spin–orbit shift and, unless the value is vertical, zero-point energy. A member may never have been made. Each ion has the lowest form that any start reached. Other isomers weren't searched for, and may lie lower. Thresholds of attachment aren't checked against measurements."], "members": [{"member": "e⁻ + SiH3(NH2) → SiH3 + NH2⁻", "ωB97M-V": 3.73, "PBE0-D3(BJ)": 3.63, "r²SCAN-D4": 3.52, "B2GP-PLYP-D3(BJ)": 3.66, "CCSD(T)": 3.61}, {"member": "e⁻ + SiH2(NH2)2 → SiH2(NH2) + NH2⁻", "ωB97M-V": 3.93, "PBE0-D3(BJ)": 3.82, "r²SCAN-D4": 3.71, "B2GP-PLYP-D3(BJ)": 3.86, "CCSD(T)": 3.84}, {"member": "e⁻ + SiH(NH2)3 → SiH(NH2)2 + NH2⁻", "ωB97M-V": 4.12, "PBE0-D3(BJ)": 3.99, "r²SCAN-D4": 3.89, "B2GP-PLYP-D3(BJ)": 4.03, "CCSD(T)": 4.03}, {"member": "e⁻ + Si(NH2)4 → Si(NH2)3 + NH2⁻", "ωB97M-V": 4.25, "PBE0-D3(BJ)": 4.1, "r²SCAN-D4": 4.0, "B2GP-PLYP-D3(BJ)": 4.15, "CCSD(T)": 4.16}], "agreement": {"margin": 0.05, "all methods": {"on_each_member's_sign": {"agree": 4, "disagree": 0}, "on_each_pair's_order": {"agree": 6, "disagree": 0}}, "PBE0-D3(BJ) against ωB97M-V": {"on_each_member's_sign": {"agree": 4, "disagree": 0}, "on_each_pair's_order": {"agree": 6, "disagree": 0}, "mean_difference": -0.123, "mean_absolute_difference_as_percent_of_the_mean_size": 3.1, "mean_absolute_difference_in_changes_between_members_as_percent_of_their_mean_size": 9.7}, "r²SCAN-D4 against ωB97M-V": {"on_each_member's_sign": {"agree": 4, "disagree": 0}, "on_each_pair's_order": {"agree": 6, "disagree": 0}, "mean_difference": -0.228, "mean_absolute_difference_as_percent_of_the_mean_size": 5.7, "mean_absolute_difference_in_changes_between_members_as_percent_of_their_mean_size": 7.4}, "B2GP-PLYP-D3(BJ) against ωB97M-V": {"on_each_member's_sign": {"agree": 4, "disagree": 0}, "on_each_pair's_order": {"agree": 6, "disagree": 0}, "mean_difference": -0.0825, "mean_absolute_difference_as_percent_of_the_mean_size": 2.1, "mean_absolute_difference_in_changes_between_members_as_percent_of_their_mean_size": 6.3}, "CCSD(T) against ωB97M-V": {"on_each_member's_sign": {"agree": 4, "disagree": 0}, "on_each_pair's_order": {"agree": 6, "disagree": 0}, "mean_difference": -0.0975, "mean_absolute_difference_as_percent_of_the_mean_size": 2.4, "mean_absolute_difference_in_changes_between_members_as_percent_of_their_mean_size": 5.1}}}, {"quantity": "the threshold at 0 K of dissociative ionisation, in eV", "methods_and_checks": ["A threshold is the least energy that an electron has to bring for the parts at rest, with no barrier or resonance calculated, and a negative one means that the step gives out energy. Single points in PySCF, in a triple-zeta basis with diffuse functions (quadruple zeta for CCSD(T)), on ωB97X-D3(BJ) structures, with a shared spin–orbit shift and, unless the value is vertical, zero-point energy. A member may never have been made. Each ion has the lowest form that any start reached. Other isomers weren't searched for, and may lie lower. The check that follows covers only the members that are marked as within it. On 16 measured thresholds of dissociative ionisation (of halomethanes, three hydrides and three carbonyls), ωB97M-V is off by a mean of 0.25 eV (2.1%), which passes the limit of 3% that was set beforehand, as do its trends."], "members": [{"member": "e⁻ + SiH3(NH2) → SiH3⁺ + NH2 + 2 e⁻", "ωB97M-V": 12.37, "PBE0-D3(BJ)": 12.4, "r²SCAN-D4": 12.39, "B2GP-PLYP-D3(BJ)": 12.32, "CCSD(T)": 12.43}, {"member": "e⁻ + SiH2(NH2)2 → SiH2(NH2)⁺ + NH2 + 2 e⁻", "ωB97M-V": 11.18, "PBE0-D3(BJ)": 11.15, "r²SCAN-D4": 11.1, "B2GP-PLYP-D3(BJ)": 11.13, "CCSD(T)": 11.22}, {"member": "e⁻ + SiH(NH2)3 → SiH(NH2)2⁺ + NH2 + 2 e⁻", "ωB97M-V": 10.52, "PBE0-D3(BJ)": 10.46, "r²SCAN-D4": 10.39, "B2GP-PLYP-D3(BJ)": 10.48, "CCSD(T)": 10.59}, {"member": "e⁻ + Si(NH2)4 → Si(NH2)3⁺ + NH2 + 2 e⁻", "ωB97M-V": 10.15, "PBE0-D3(BJ)": 10.06, "r²SCAN-D4": 10.0, "B2GP-PLYP-D3(BJ)": 10.1, "CCSD(T)": 10.23}], "agreement": {"margin": 0.05, "all methods": {"on_each_member's_sign": {"agree": 4, "disagree": 0}, "on_each_pair's_order": {"agree": 6, "disagree": 0}}, "PBE0-D3(BJ) against ωB97M-V": {"on_each_member's_sign": {"agree": 4, "disagree": 0}, "on_each_pair's_order": {"agree": 6, "disagree": 0}, "mean_difference": -0.0375, "mean_absolute_difference_as_percent_of_the_mean_size": 0.5, "mean_absolute_difference_in_changes_between_members_as_percent_of_their_mean_size": 5.3}, "r²SCAN-D4 against ωB97M-V": {"on_each_member's_sign": {"agree": 4, "disagree": 0}, "on_each_pair's_order": {"agree": 6, "disagree": 0}, "mean_difference": -0.085, "mean_absolute_difference_as_percent_of_the_mean_size": 0.9, "mean_absolute_difference_in_changes_between_members_as_percent_of_their_mean_size": 7.7}, "B2GP-PLYP-D3(BJ) against ωB97M-V": {"on_each_member's_sign": {"agree": 4, "disagree": 0}, "on_each_pair's_order": {"agree": 6, "disagree": 0}, "mean_difference": -0.0475, "mean_absolute_difference_as_percent_of_the_mean_size": 0.4, "mean_absolute_difference_in_changes_between_members_as_percent_of_their_mean_size": 0.4}, "CCSD(T) against ωB97M-V": {"on_each_member's_sign": {"agree": 4, "disagree": 0}, "on_each_pair's_order": {"agree": 6, "disagree": 0}, "mean_difference": 0.0625, "mean_absolute_difference_as_percent_of_the_mean_size": 0.6, "mean_absolute_difference_in_changes_between_members_as_percent_of_their_mean_size": 1.8}}}, {"quantity": "the threshold at 0 K of dissociative attachment, with the electron on what remains, in eV", "methods_and_checks": ["A threshold is the least energy that an electron has to bring for the parts at rest, with no barrier or resonance calculated, and a negative one means that the step gives out energy. Single points in PySCF, in a triple-zeta basis with diffuse functions (quadruple zeta for CCSD(T)), on ωB97X-D3(BJ) structures, with a shared spin–orbit shift and, unless the value is vertical, zero-point energy. A member may never have been made. Each ion has the lowest form that any start reached. Other isomers weren't searched for, and may lie lower. Thresholds of attachment aren't checked against measurements."], "members": [{"member": "e⁻ + SiH3(NH2) → SiH3⁻ + NH2", "ωB97M-V": 2.95, "PBE0-D3(BJ)": 2.86, "r²SCAN-D4": 2.78, "B2GP-PLYP-D3(BJ)": 3.06, "CCSD(T)": 2.96}, {"member": "e⁻ + SiH2(NH2)2 → SiH2(NH2)⁻ + NH2", "ωB97M-V": 3.57, "PBE0-D3(BJ)": 3.49, "r²SCAN-D4": 3.44, "B2GP-PLYP-D3(BJ)": 3.66, "CCSD(T)": 3.57}, {"member": "e⁻ + SiH(NH2)3 → SiH(NH2)2⁻ + NH2", "ωB97M-V": 3.92, "PBE0-D3(BJ)": 3.86, "r²SCAN-D4": 3.82, "B2GP-PLYP-D3(BJ)": 3.98, "CCSD(T)": 3.92}, {"member": "e⁻ + Si(NH2)4 → Si(NH2)3⁻ + NH2", "ωB97M-V": 4.11, "PBE0-D3(BJ)": 4.04, "r²SCAN-D4": 3.98, "B2GP-PLYP-D3(BJ)": 4.13, "CCSD(T)": 4.08}], "agreement": {"margin": 0.05, "all methods": {"on_each_member's_sign": {"agree": 4, "disagree": 0}, "on_each_pair's_order": {"agree": 6, "disagree": 0}}, "PBE0-D3(BJ) against ωB97M-V": {"on_each_member's_sign": {"agree": 4, "disagree": 0}, "on_each_pair's_order": {"agree": 6, "disagree": 0}, "mean_difference": -0.075, "mean_absolute_difference_as_percent_of_the_mean_size": 2.1, "mean_absolute_difference_in_changes_between_members_as_percent_of_their_mean_size": 2.6}, "r²SCAN-D4 against ωB97M-V": {"on_each_member's_sign": {"agree": 4, "disagree": 0}, "on_each_pair's_order": {"agree": 6, "disagree": 0}, "mean_difference": -0.133, "mean_absolute_difference_as_percent_of_the_mean_size": 3.6, "mean_absolute_difference_in_changes_between_members_as_percent_of_their_mean_size": 5.5}, "B2GP-PLYP-D3(BJ) against ωB97M-V": {"on_each_member's_sign": {"agree": 4, "disagree": 0}, "on_each_pair's_order": {"agree": 6, "disagree": 0}, "mean_difference": 0.07, "mean_absolute_difference_as_percent_of_the_mean_size": 1.9, "mean_absolute_difference_in_changes_between_members_as_percent_of_their_mean_size": 7.8}, "CCSD(T) against ωB97M-V": {"on_each_member's_sign": {"agree": 4, "disagree": 0}, "on_each_pair's_order": {"agree": 6, "disagree": 0}, "mean_difference": -0.005, "mean_absolute_difference_as_percent_of_the_mean_size": 0.3, "mean_absolute_difference_in_changes_between_members_as_percent_of_their_mean_size": 3.1}}}]}